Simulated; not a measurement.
{"formula": "Ce3Si2S8I", "space_group": "C2/c", "property": "Bader charges", "method": {"name": "r²SCAN, with Bader's analysis of the density", "program": "our DFT code", "known_error": "In our tests on over 100 crystals, our DFT code's and VASP's mean charges of an element differed by 0.01 e in the median, and by about 0.3 e at most, in perchlorates, where our DFT code's match a calculation with all the electrons."}, "notes": ["A Bader charge is not an oxidation state: in a salt it's usually smaller, and in an alloy it also counts how the atoms share the space.", "Our own script averages the atoms' charges, and gives any maximum of the density on a bond between two like atoms of a non-metal or metalloid to those atoms.", "The values leave out spin–orbit coupling.", "The remaining notes are on the crystal's structure and ground state.", "r²SCAN leaves the 4f electron of trivalent Ce at the Fermi level, which can make an insulator a metal. A partly filled 4f shell has several states in r²SCAN, and a calculation can end in one that is up to 0.1 eV per atom above the lowest.", "r²SCAN can choose the wrong magnetic order, or give one to a crystal that really has none."], "caution": "Some of these results are doubtful; see the notes after them.", "structure": {"cell": {"a": 16.064, "b": 7.899, "c": 10.93, "beta": 97.71}, "sites": [["Ce", "4e", 0, 0.0963, 0.25], ["Ce", "8f", 0.1985, 0.3765, 0.6817], ["Si", "8f", 0.16, 0.0363, 0.0302], ["S", "8f", 0.0691, 0.1528, 0.5448], ["S", "8f", 0.1451, 0.2437, 0.1463], ["S", "8f", 0.1501, 0.098, 0.8407], ["S", "8f", 0.2187, 0.4313, 0.4146], ["I", "4e", 0, 0.5137, 0.25]], "relaxed_in": "r²SCAN", "starting_structure": "a measured one from the Crystallography Open Database"}, "values": {"mean_charges_e": null}, "ground_state": {"method": "r²SCAN", "program": "our DFT code", "energy_above_hull_meV_per_atom": 0, "magnetic_order": "ferrimagnetic"}, "notes_on_the_results": {"notes": ["A run for this analysis departs from the ground state's: a moment differs by 1.99 μB. So one of the two isn't converged, or they are in different states. For that reason its figures, which follow, don't count as the crystal's values.", "Bader charges, in e, as each element's mean: Ce +1.95, Si +2.73, S −1.34 and I −0.61.", "The atoms' regions have mean volumes, in Å³, of: Ce 20.4, Si 5.3, S 28.1 and I 46.1.", "The remaining notes are on the crystal's structure and ground state.", "Beside the open 4f shell of trivalent Ce, the gap in r²SCAN usually opens at the 4f levels, and one of this size was typically a third of HSE06's in our tests."]}, "run_times": {"this_property": ["Our DFT code, r²SCAN single point with Bader charges (28 atoms, 64 k-points, spin-polarised): 56 min on 16 vCPUs (AMD EPYC)."]}}